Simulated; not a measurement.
{"formula": "FeRh2B", "space_group": "Pnma", "property": "relaxed structure and formation energy", "method": {"name": "r²SCAN", "program": "dft", "known_error": "On magnetic metals in our tests, it missed measured formation enthalpies by 0.08 eV per atom and volumes by 2% on average. Its competing phases and elements may have used any of our builds. Put on one zero, their energies agreed within 0.13 meV per atom in nine of ten, but about one magnetic run in fifty ended in another state."}, "notes": ["A learned potential took the relaxation's first steps, and DFT finished it. No distortion of lower symmetry was looked for, except any that an order of spins or orbitals brings, so the crystal may be unstable against one.", "The hull is built from a list of measured and predicted phases of these elements, in the same method. Most of those were relaxed by a learned potential and then loosely by DFT, which in a few left the potential's cell as it was.", "In our tests the cohesive energies of 22 transition metals missed by 0.4 eV per atom on average, and a compound carries its elements' errors in proportion.", "The states at the Fermi level are averaged over about 0.1 eV.", "The formation energy is relative to ferromagnetic bcc Fe, fcc Rh and α-rhombohedral B.", "Our list of phases has no other structure of this formula, so none was compared.", "r²SCAN puts the magnetic metals Cr, Fe and Co too low in energy beside many of their compounds, so one that has been made can seem unstable, most of all where that element is among its competing phases. In our tests, the formation energies of CoSb, Co₂P, Zr₂Co, HfCo₂, FeGe, FeSi and Cr₃Si lay about 0.1 to 0.2 eV per atom above measured ones, but those of Pt's alloys with Cr or Fe (CrPt₃, FePt, FePt₃ and Fe₃Pt) lay about as far below.", "r²SCAN can give a metal moments that are too large, or that the real one lacks, and can choose the wrong order."], "structure": {"cell": {"a": 5.832, "b": 5.582, "c": 5.843}, "sites": [["Fe", "4c", 0.0061, 0.25, 0.0067], ["Rh", "8d", 0.1607, -0.001, 0.332], ["B", "4c", 0.1192, 0.25, 0.6187]], "relaxed_in": "r²SCAN", "before_relaxation": {"source": "a calculated one from the Alexandria database", "space_group": "Pnma", "cell": {"a": 5.845, "b": 5.603, "c": 5.894}, "sites": [["Fe", "4c", 0.005, 0.25, 0.0047], ["Rh", "8d", 0.1597, 0.0006, 0.3321], ["B", "4c", 0.1243, 0.25, 0.6244]]}}, "values": {"formation_energy_eV_per_atom": -0.296, "energy_above_hull_meV_per_atom": 39, "cohesive_energy_eV_per_atom": 5.73, "band_gap_eV": 0.0, "states_at_fermi_level_per_eV_per_atom": 0.43, "unenhanced_sommerfeld_coefficient_mJ_per_K2_per_mol_of_atoms": 1.02, "density_g_per_cm3": 9.51, "volume_Å3_per_atom": 11.89, "magnetic_order": "ferromagnetic", "kind_of_order_is_decided_in_this_method": true, "net_moment_μB_per_formula_unit": 4.28, "dimensions_of_bonding": 3, "is_polar": false, "nearest_neighbours_Å": {"Rh–B": 2.16, "Fe–B": 2.36}, "neighbours": {"Fe": "2 B at 2.36 and 2.37 Å, 8 Rh at 2.53 to 2.63 Å and 2 Fe at 2.79 Å", "Rh": "3 B (1 at 2.16, 1 at 2.20 and 1 at 2.27 Å), 4 Fe at 2.53 to 2.63 Å and 7 Rh at 2.71 to 3.10 Å", "B": "6 Rh (2 at 2.16, 2 at 2.20 and 2 at 2.27 Å) and 2 Fe at 2.36 and 2.37 Å"}, "lowest_mixture_of_other_formulas": [{"formula": "RhB", "space_group": "P6_3/mmc", "share_of_atoms": 0.5, "formation_energy_eV_per_atom": -0.435, "structure_is_from": "the Materials Project"}, {"formula": "FeRh", "space_group": "Pm-3m", "share_of_atoms": 0.5, "formation_energy_eV_per_atom": -0.235, "structure_is_from": "the Materials Project"}], "energy_above_that_mixture_meV_per_atom": 39}, "notes_on_the_results": {"notes": ["The relaxed crystal is itself among the listed phases, one from Alexandria."]}, "run_times": {"relaxation_and_ground_state": ["The learned potential PET-OMat, first guess at the structure, which DFT may not use (16 atoms): 9 s on 4 vCPUs (Intel Xeon).", "r²SCAN single point, 2 runs (16 atoms): 12 s (180 k-points, light settings) and 15 s (54 k-points, spin-polarised) on 4 vCPUs (AMD EPYC).", "r²SCAN single point, 20 runs (spin-polarised): from 8 s (16 atoms, 180 k-points, light settings) to 57 s (32 atoms, 216 k-points) on 16 vCPUs, summing to 6.6 min.", "r²SCAN relaxation, 4 runs (spin-polarised): from 26 s (16 atoms, 200 k-points, 7 steps) to 47 s (32 atoms, 120 k-points, 5 steps) on 16 vCPUs (AMD EPYC), summing to 2.5 min.", "r²SCAN single point with band energies (16 atoms, 432 k-points, bands at 189 k-points, spin-polarised): 34 s on 16 vCPUs (AMD EPYC).", "Together these used 2.6 vCPU-hours."]}}